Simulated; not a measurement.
{"film": "amorphous InGaZnO₄ (cooled at 3 K/ps)", "defect": "one added H", "method": "Plane-wave PAW DFT in VASP 6.6.1, with the potentials In_d, Ga_d_GW, Zn, O and H, at 450 eV, in a periodic amorphous cell of about 72 metal atoms, made self-consistent at the one k-point (¼, ¼, ¼). Each run begins with a rough one in PBEsol, which in a charged cell gives a BRMIX warning, as it starts from neutral atoms. Every run is a single point at a structure that r²SCAN relaxed in our DFT code, in a cell that a learned potential had quenched. A defect's structure is a minimum from a search about one site. It needn't be the lowest there, nor its charge the stable one. The cell has one defect for about 100 O, and a uniform background cancels any charge. Its O are matched to the perfect film's by the least movement, which also names any vacant site, and a distance from the defect is from the nearest of that site and its H. r²SCAN and LAK are meta-GGAs, and HSE06 is a screened hybrid. A shift is a core electron's binding energy, as XPS sees it, less its element's mean in the perfect cell. An initial-state shift has no hole, and is that of the depth of r²SCAN's 1s level, for the metals too. A shift with the hole comes from the cost in total energy of taking an electron from one atom's O 1s, In 3d, Ga 2p or Zn 2p shell and out of the cell, while the valence electrons relax, without spin, and the atoms and the other core electrons are held. That cost less the 1s level's depth is set against its mean over eight O, or two atoms of that metal, drawn at random from the perfect cell, and the difference is added to the initial-state shift. A defect's cell is aligned with the perfect one on the levels of the half of the atoms that lie furthest from the defect. The atoms described are any hydroxyl's O, the nearest metal to any H on metal and, where electrons are trapped, the nearby metal or pair of metals whose spheres gain most s electrons in r²SCAN. Beside an H, those must also match the metals that hold the electrons in our DFT code. If that leaves no O or no metal, the most changed one is added, which is that within 4 Å whose 1s level the defect moves most, up or down. In, Ga and Zn count as bonded to O within 2.65, 2.35 and 2.5 Å, and to H within 2.45, 2.2 and 2.25, and H to O within 1.3.", "film's_making": "The film is modelled by 8 cubic, periodic and stoichiometric cells of 168 atoms, with no surface and no hydrogen of their own. A learned potential cooled each from a melt, at 3 K/ps from 1,900 to 700 K, at no pressure. r²SCAN relaxed the cells to zero pressure, though a cube keeps a shear stress of about 1 GPa, and aged them: it put a vacancy (neutral, and +2) or a proton at each O, or a hydride beside each metal atom, relaxed, undid that and relaxed again, and kept any form that was over 0.04 eV lower with no O–O or metal–metal bond. A wider search can still find lower ones. A sputtered or ALD film isn't made so, and its structure may differ.", "known_errors": "An initial-state shift can have the wrong sign beside a defect: in our first 450 or so defects, r²SCAN's hole added 0.4 to 1.0 eV at a hydroxyl, and took 0.3 to 1.0 eV from a metal with trapped electrons, 0.2 ± 0.1 from a hydride's metal and 0.1 ± 0.2 from an O beside a vacancy. Beside a charged defect that was alone, with no free carriers, the shifts would be roughly 0.2 eV higher for each positive charge and lower for each negative one, which can be 100% of them, and that isn't added. The few drawn atoms leave the zero of the shifts with a hole unsure by about 0.04 eV, or 8% of a shift of 0.5 eV. In five defects' cells, a cutoff of 600 eV or four k-points moved r²SCAN's shifts by at most 0.01 eV, or 2% of their mean size. Between gases, such shifts were within about 5% of those of PySCF with all electrons, though each metal had only two or three gases. No larger cell was tried, and no second code has repeated a film.", "lab_check": "Against hydroxyls' measured O 1s shifts in eight crystalline hydroxides and oxyhydroxides, r²SCAN's were 14% (0.16 eV) off on average, mostly too small, which passes our bar of 25%. LAK's and HSE06's were 12% off. In amorphous InGaZnO₄, ZnGa₂O₄ and ZnAl₂O₄, seven separations of O 1s from a metal's line, less the same in that metal's own oxide, were 92% (0.23 eV) off in r²SCAN, which misses that bar, though the sources themselves scatter by 0.1 to 0.3 eV. The shifts of metal–metal bonds in GaSe and InSe had the right sign and were 33% too small, but are too few for a test. No shift at a vacancy or a hydride was checked.", "series": "XPS shifts: added H atoms in amorphous InGaZnO₄ (cooled at 3 K/ps)", "cell": {"name": "cell 1, site 114", "atoms_with_no_defect": "In24 Ga24 Zn24 O96", "side_Å": 12.86, "film's_density_g/cm³": 5.88}, "charge": "−1", "hydrogen_is": "H on metal", "atoms_within_4_Å_of_the_defect_or_described_below,_by_their_numbers_in_this_cell,_xyz_in_Å": "H 168: 0.00 0.00 0.00; Zn 65: -0.35 0.60 1.47; In 15: -0.89 -1.23 -1.03; O 79: -1.71 1.90 -0.58; O 128: 1.43 1.29 1.79; O 109: 2.18 -1.47 -0.12; O 154: 0.44 -0.84 -2.57; O 114: -2.04 -1.99 0.45; O 101: -0.15 -1.07 2.76; O 82: -2.03 1.24 2.13; O 83: 3.08 1.02 -0.41; O 142: -2.31 -0.31 -2.35; In 8: 2.50 -0.68 -2.13; In 4: 3.07 -0.26 1.34; Zn 55: 2.20 2.54 0.47; Ga 44: -1.50 -2.15 2.18; Ga 25: -0.94 3.00 -1.83; O 110: 0.25 -3.60 0.73; Ga 32: -3.27 1.18 -1.30; Ga 33: 1.88 -3.27 -0.09", "about_this_form": ["This form came from a search for H on metal, which usually isn't the lowest at this charge: in r²SCAN a hydroxyl beside a metal–metal bond is often lower.", "The film doesn't go back once this defect is undone, so its changes include a lasting rearrangement."], "atoms": [{"line": "O 1s of atom 114", "is": "the most changed O within 4 Å", "neighbours_(and_how_many_O_each_metal_has)": "Ga at 1.82 Å (4 O), In at 2.02 Å (4 O), Zn at 2.02 Å (5 O)", "from_the_defect_Å": 2.89, "in_the_perfect_film": "Ga at 1.91 Å (5 O), Zn at 1.99 Å (4 O), In at 2.07 Å (5 O), Zn at 2.33 Å (5 O)", "moved_from_there_Å": 1.17, "initial-state_shift_in_r²SCAN_eV": -0.61, "of_which_the_change_from_the_perfect_film_eV": -0.63, "shift_with_the_hole_eV": {"r²SCAN": -0.59, "LAK": -0.6, "HSE06": -0.6}}, {"line": "Zn 2p of atom 65", "is": "the nearest metal to an H on metal", "neighbours": "O at 1.92, 1.93 and 2.12 Å; H at 1.63 Å; nearest metal Ga at 3.03 Å", "from_the_defect_Å": 1.63, "in_the_perfect_film": "O at 1.92, 1.93, 1.99 and 2.39 Å; nearest metal Ga at 3.04 Å", "moved_from_there_Å": 0.25, "initial-state_shift_in_r²SCAN_eV": 0.23, "of_which_the_change_from_the_perfect_film_eV": 0.18, "shift_with_the_hole_eV": {"r²SCAN": -0.18, "LAK": -0.25, "HSE06": -0.22}}], "other_atoms_within_4_Å": {"columns": "the atom (and its neighbours), its distance from the defect in Å, its initial-state shift in r²SCAN, and the change in that from the perfect film, in eV", "rows": ["In 15 (4 O and 1 H, was 5 O) 1.83 -0.03 0.07", "O 79 (InGa2, was InGa2Zn) 2.63 0.00 -0.35", "O 128 (InZn3) 2.63 -0.34 -0.15", "O 109 (In2Ga) 2.63 -0.68 -0.03", "O 154 (In3Ga, was In3) 2.74 -0.24 0.31", "O 101 (Ga2Zn) 2.96 0.37 0.19", "O 82 (In2Zn) 3.19 -0.58 0.22", "O 83 (In3Zn) 3.27 -0.40 -0.24", "O 142 (In2GaZn) 3.31 0.06 0.26", "In 8 (6 O, was 5 O) 3.35 -0.41 0.09", "In 4 (6 O) 3.36 -0.20 0.04", "Zn 55 (4 O) 3.39 -0.30 -0.10", "Ga 44 (4 O, was 5 O) 3.41 -0.34 -0.22", "Ga 25 (4 O) 3.63 -0.15 -0.06", "O 110 (InGaZn, was InGa2Zn) 3.69 -0.46 -0.57", "Ga 32 (5 O) 3.71 -0.03 -0.07", "Ga 33 (4 O) 3.78 -0.70 -0.67"]}, "initial-state_shifts_in_r²SCAN_of_the_cell's_96_O": {"mean_change_from_the_perfect_film_of_the_10_within_4_Å_eV": -0.1, "greatest_eV": {"here": 0.91, "at_the_same_sites_in_the_perfect_film": 0.87}, "number_over_+0.8_eV": {"here": 2, "at_the_same_sites_in_the_perfect_film": 1}}, "rough_addition_to_the_shifts_beside_the_defect_if_it_were_alone,_with_no_background_or_free_carriers,_as_a_point_charge_in_the_film's_calculated_static_permittivity_eV": -0.2, "mean_seconds_for_one_hole_on_16_vCPUs,_with_the_last_two_starting_from_r²SCAN's_orbitals": {"the start in PBEsol": 344, "r²SCAN": 534, "LAK": 616, "HSE06": 3451}, "run_times": ["r²SCAN ground state, with core levels and field gradients, in VASP, 2 runs (168 to 169 atoms): 471 to 881 s each on 16 vCPUs (Intel Xeon).", "single points with a core hole in r²SCAN, then LAK, then HSE06, in VASP, 2 runs (169 atoms): 4,583 to 5,310 s each on 16 vCPUs (AMD EPYC).", "LAK ground state, with core levels and field gradients, in VASP (169 atoms): 959 s on 16 vCPUs (AMD EPYC).", "HSE06 ground state, with core levels and field gradients, in VASP (169 atoms): 2,832 s on 16 vCPUs (Intel Xeon)."]}